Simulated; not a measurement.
{"formula": "LaY2ZrN4", "space_group": "P2/m", "property": "relaxed structure and formation energy", "method": {"name": "r²SCAN", "program": "dft", "known_error": "On compounds other than oxides and halides in our tests, it missed measured formation enthalpies by 0.06 eV per atom and volumes by 1.6% on average. Its competing phases and elements may have used any of our builds. Put on one zero, their energies agreed within 0.13 meV per atom in nine of ten, but about one magnetic run in fifty ended in another state."}, "notes": ["A learned potential took the relaxation's first steps, and DFT finished it. No distortion of lower symmetry was looked for, except any that an order of spins or orbitals brings, so the crystal may be unstable against one.", "The hull is built from a list of measured and predicted phases of these elements, in the same method. Most of those were relaxed by a learned potential and then loosely by DFT, which in a few left the potential's cell as it was.", "In our tests the cohesive energies of 22 transition metals missed by 0.4 eV per atom on average, and a compound carries its elements' errors in proportion.", "The states at the Fermi level are averaged over about 0.1 eV.", "A label such as Y1 counts that element's sites, in the structure's order.", "Our list of phases has no other structure of this formula, so none was compared."], "structure": {"cell": {"a": 5.97, "b": 3.457, "c": 6.071, "beta": 109.26}, "sites": [["La", "1a", 0, 0, 0], ["Y", "1e", 0.5, 0.5, 0], ["Y", "1g", 0.5, 0, 0.5], ["Zr", "1f", 0, 0.5, 0.5], ["N", "2m", 0.2415, 0, 0.7306], ["N", "2n", 0.249, 0.5, 0.2758]], "relaxed_in": "r²SCAN", "before_relaxation": {"source": "a calculated one from the Alexandria database", "space_group": "P2/m", "cell": {"a": 5.996, "b": 3.472, "c": 6.085, "beta": 109.2}, "sites": [["La", "1a", 0, 0, 0], ["Y", "1e", 0.5, 0.5, 0], ["Y", "1g", 0.5, 0, 0.5], ["Zr", "1f", 0, 0.5, 0.5], ["N", "2m", 0.2411, 0, 0.7313], ["N", "2n", 0.249, 0.5, 0.2731]]}}, "values": {"formation_energy_eV_per_atom": -1.778, "energy_above_hull_meV_per_atom": 89, "cohesive_energy_eV_per_atom": 6.4, "band_gap_eV": 0.0, "states_at_fermi_level_per_eV_per_atom": 0.16, "unenhanced_sommerfeld_coefficient_mJ_per_K2_per_mol_of_atoms": 0.38, "density_g_per_cm3": 6.51, "volume_Å3_per_atom": 14.78, "magnetic_order": "none", "dimensions_of_bonding": 3, "is_polar": false, "nearest_neighbours_Å": {"Zr–N": 2.32, "Y–N": 2.4, "La–N": 2.51}, "neighbours": {"La": "6 N (2 at 2.51 and 4 at 2.52 Å), 6 Y (4 at 3.45 and 2 at 3.49 Å), 2 La at 3.46 Å and 4 Zr at 3.49 Å [LaN₆ octahedron, angles 85 to 95°]", "Y1": "6 N (4 at 2.53 and 2 at 2.59 Å), 4 La at 3.45 Å, 6 Y (2 at 3.46 and 4 at 3.49 Å) and 2 Zr at 3.49 Å [YN₆ octahedron, angles 86 to 94°]", "Y2": "6 N at 2.40 Å, 4 Zr at 3.45 Å, 6 Y (2 at 3.46 and 4 at 3.49 Å) and 2 La at 3.49 Å [YN₆ octahedron, angles 86 to 94°]", "Zr": "6 N (2 at 2.32 and 4 at 2.39 Å), 6 Y (4 at 3.45 and 2 at 3.49 Å), 2 Zr at 3.46 Å and 4 La at 3.49 Å [ZrN₆ octahedron]", "N1": "2 Zr at 2.39 Å, 3 Y (1 at 2.40 and 2 at 2.53 Å) and 1 La at 2.51 Å", "N2": "1 Zr at 2.32 Å, 3 Y (2 at 2.40 and 1 at 2.59 Å) and 2 La at 2.52 Å"}, "lowest_mixture_of_other_formulas": [{"formula": "Y5ZrN6", "space_group": "C2/m", "share_of_atoms": 0.6, "formation_energy_eV_per_atom": -1.976, "structure_is_from": "Alexandria"}, {"formula": "LaZrN2", "space_group": "R-3m", "share_of_atoms": 0.3, "formation_energy_eV_per_atom": -1.759, "structure_is_from": "Alexandria"}, {"formula": "LaN", "space_group": "I4mm", "share_of_atoms": 0.1, "formation_energy_eV_per_atom": -1.531, "structure_is_from": "our own calculations"}], "energy_above_that_mixture_meV_per_atom": 89}, "notes_on_the_results": {"notes": ["Through its 6 N, La shares edges with 2 La, 6 Y and 4 Zr, and corners with 6 Y. Through its 6 N, Y1 shares edges with 4 La, 6 Y and 2 Zr, and corners with 6 Zr. Through its 6 N, Y2 shares edges with 2 La, 6 Y and 4 Zr, and corners with 6 La. Through its 6 N, Zr shares edges with 4 La, 6 Y and 2 Zr, and corners with 6 Y.", "The formation energy is relative to double hcp La, hcp Y (ferromagnetic in r²SCAN, unlike the real metal; the moments lower that metal by about 40 meV per Y atom), ω-Zr (lower in r²SCAN than its usual form) and N₂ molecules.", "The LaN in the mixture lies 12 meV per atom below a measured form, which is in space group Fm-3m (COD 1537959).", "No lower state came from starting with parallel spins."]}, "run_times": {"relaxation_and_ground_state": ["The learned potential PET-MAD, first guess at the structure, which DFT may not use (8 atoms): 17 s on 4 vCPUs (AMD EPYC).", "r²SCAN single point, 4 runs (8 atoms): from 9 s (80 k-points, spin-polarised) to 19 s (250 k-points, spin-polarised, light settings) on 4 vCPUs (Intel Xeon), summing to 51 s.", "r²SCAN single point (8 atoms, 686 k-points): 6 s on 16 vCPUs (AMD EPYC).", "r²SCAN relaxation, 2 runs (8 atoms): 8 s (320 k-points, 5 steps) and 19 s (686 k-points, 4 steps) on 16 vCPUs.", "r²SCAN single point with band energies (8 atoms, 384 k-points, bands at 514 k-points): 23 s on 16 vCPUs (Intel Xeon).", "Together these used 19 vCPU-minutes."]}}